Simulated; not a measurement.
{"formula": "NH4Fe(HCO2)Cl2", "space_group": "C2/c", "property": "magnetic ordering temperature, exchange couplings and magnons", "method": {"name": "r²SCAN+U+rVV10 (U = 2.5 eV on Fe) fit to collinear orders' energies, with a classical Monte Carlo", "program": "The DFT code and UppASD 6.0.2", "known_error": "On oxides and fluorides with a U it was mostly too low, and came within a quarter of the measured ordering temperature for 7 of 9 in our first test but only 1 of 11 in a second, where it gave 0.1 to 2 times the measured one, and it was far too high for a ferromagnetic iodide."}, "notes": ["These values belong to the calculated collinear order, which may well not be the real one, and another order would have others.", "The couplings are from the energies of collinear orders, with the relaxed crystal held. 14 runs were made, in cells of up to 48 atoms. The k-meshes have 18 to 36 points.", "The model leaves out anisotropy, which can hold a collinear order against a small gain.", "The Curie–Weiss temperature is much rougher than an ordering temperature, and can have the wrong sign where couplings compete.", "A coupling's neighbours are the number of such pairs that an atom of its first site has, on average.", "With the same couplings, quantum spins S would have mean-field and Curie–Weiss temperatures (S + 1)/S times as large as these classical ones.", "With a U the couplings and magnons may still be too strong. Classical spins order too low, which can hide that in the temperature.", "The remaining notes are on the crystal's structure and ground state.", "In our tests on oxides, the gap in r²SCAN with a U missed measured ones by 0.5 eV on average, and was about as often too wide as too narrow.", "r²SCAN+U+rVV10 can choose the wrong magnetic order, or give one to a crystal that really has none."], "caution": "Some of these results are doubtful; see the notes after them.", "values": {"curie_temperature_K": null, "mean_field_temperature_K": null, "curie_weiss_temperature_K": 1.7, "model_keeps_the_order": false, "magnon_bandwidth_meV": null, "mean_spins_with_what_they_induce_μB": {"Fe": 4.0}, "chief_couplings": [{"pair": "Fe–Fe", "distance_Å": 3.46, "neighbours": 2, "J_meV": 0.53}, {"pair": "Fe–Fe", "distance_Å": 6.77, "neighbours": 2, "J_meV": -0.1}, {"pair": "Fe–Fe", "distance_Å": 6.91, "neighbours": 2, "J_meV": -0.09}, {"pair": "Fe–Fe", "distance_Å": 7.02, "neighbours": 4, "J_meV": -0.06}]}, "structure": {"cell": {"a": 7.842, "b": 11.04, "c": 6.912, "beta": 108.2}, "sites": [["N", "4e", 0, 0.3291, 0.25], ["H", "4e", 0, 0.6693, 0.25], ["H", "8f", 0.0182, 0.2757, 0.3779], ["H", "8f", 0.1089, 0.3843, 0.2675], ["Fe", "4a", 0, 0, 0], ["C", "4e", 0, 0.7686, 0.25], ["O", "8f", 0.0071, 0.1799, 0.59], ["Cl", "8f", 0.2326, 0.0466, 0.3324]], "relaxed_in": "r²SCAN+U+rVV10 (U = 2.5 eV on Fe)", "starting_structure": "a measured one from the Crystallography Open Database"}, "ground_state": {"method": "r²SCAN+U+rVV10", "program": "dft", "energy_above_hull_meV_per_atom": 47, "magnetic_order": "ferromagnetic", "kind_of_order_is_decided_in_this_method": false}, "notes_on_the_results": {"notes": ["They are fitted to E = −Σ J e·e over pairs of unit vectors, so a positive J favours parallel spins. There are 5 couplings, out to 7.0 Å, which take in those of longer bonds. Of the couplings, 1 is too small to tell from none, and taken as none. The fit misses the energies by 0.01 meV per spin, where those energies span 1.3 meV per spin. One of the orders lies 0.45 meV per spin below the calculated order.", "All of one atom's couplings add up to: Fe +0.44 meV.", "Cooled in UppASD, the model ends in another collinear order, 0.45 meV per spin below this order. That gain is 67.6% of the cooled state's energy. In that state the Fe–Fe pairs at 6.77 Å that are parallel in this order have a mean cosine of −1.00, and the Fe–Fe pairs at 7.02 Å that are parallel in this order have a mean cosine of −1.00.", "In a classical Monte Carlo (UppASD) the cooled state orders at 2.9 K, against 5.2 K in mean field. Since that state isn't the collinear order that was calculated, neither of its temperatures is given as a value.", "The remaining notes are on the crystal's structure and ground state.", "The magnetic order is undecided, since the lowest states are too close to rank with confidence."]}, "run_times": {"this_property": ["r²SCAN+U+rVV10 single point, 14 runs (spin-polarised): from 10 s (24 atoms, 36 k-points) to 34 s (48 atoms, 18 k-points) on 16 vCPUs (AMD EPYC), summing to 4.2 min.", "UppASD, classical Heisenberg Monte Carlo temperature scan with the model's ground state (2 spins and 10 couplings per cell, supercells of some thousands of spins): 21 s on 16 vCPUs (AMD EPYC).", "Together these used 74 vCPU-minutes."]}}